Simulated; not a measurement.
{"formula": "TmNiSb", "space_group": "F-43m", "property": "Mössbauer parameters", "of": {"nucleus": "121Sb"}, "method": {"name": "r²SCAN", "program": "our DFT code", "known_error": "In our tests its isomer shifts missed 16 measured ones by 0.5 mm/s on average, and its quadrupole couplings missed 83 measured ones of various elements, three of them Sb's, by 10% in the median."}, "notes": ["The parameters are for atoms at rest. Velocities are for the γ ray of 37.13 keV.", "The isomer shift is against InSb, from the density at the nucleus by a straight line that is fitted to the measured shifts of 16 sites. In our tests that line put InSb itself at +0.47 mm/s, and not at zero. How well it ranks similar crystals hasn't been tested. Any hyperfine field from the 4f moments of Tm is left out.", "The values leave out spin–orbit coupling.", "The remaining notes are on the crystal's structure and ground state.", "Tm is calculated as trivalent, with its 4f electrons held in the core, so their moment and levels are left out. Its PAW file is pslibrary's, regenerated with an added f projector that was set by agreement with VASP.", "Tm's empty 4f level may really lie below the conduction band, and narrow the gap.", "The ground state's values with spin–orbit coupling are our DFT code's without it, plus the changes that VASP finds in r²SCAN, since our DFT code can't add it with our PAW files that hold 4f electrons in the core."], "caution": "The crystal's structure or ground state is in some doubt; see the notes after the results.", "values": {"sites": {"Sb": {"isomer_shift_mm_per_s": 2.35, "quadrupole_coupling_mm_per_s": 0}}}, "structure": {"cell": {"a": 6.247}, "sites": [["Tm", "4a", 0, 0, 0], ["Ni", "4c", 0.25, 0.25, 0.25], ["Sb", "4b", 0.5, 0.5, 0.5]], "relaxed_in": "r²SCAN", "starting_structure": "a measured one from the Crystallography Open Database"}, "ground_state": {"method": "r²SCAN", "program": "our DFT code", "energy_above_hull_meV_per_atom": 0, "magnetic_order_without_4f_moments": "none"}, "notes_on_the_results": {"notes": ["By Löwdin's projections, Sb's valence shell holds 1.47 s and 3.81 p electrons. These counts move charge from anions to cations, so they compare only between sites with like neighbours, and to about 0.03 electron. In a few test crystals an s electron was worth about −19 mm/s of shift, and a p electron +1.", "The remaining notes are on the crystal's structure and ground state.", "Without spin–orbit coupling, a narrow gap in r²SCAN of a compound of Sb, Te, Hg or Tl can be too wide as well as too narrow."]}, "run_times": {"this_property": ["Our DFT code, r²SCAN single point with electric field gradients (3 atoms, 9×9×9 k-mesh): 5 s on 4 vCPUs (AMD EPYC).", "Our DFT code, r²SCAN single point (3 atoms, 9×9×9 k-mesh): 4 s on 4 vCPUs (AMD EPYC).", "Together these used 36 vCPU-seconds."]}}